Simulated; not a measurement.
{"formula": "W3Se4S2", "space_group": "P-6m2", "property": "point defect", "of": {"defect": "N on S's site"}, "method": {"name": "HSE06 supercell at one k-point, with the atoms held where r²SCAN+rVV10 left them after a search in PBEsol, and corrected for its size", "program": "VASP 6.6.1, with our DFT code for the band gap and the permittivities, and pydefect 0.10.1 for the correction"}, "notes": ["Charges from +1 to −1 were calculated, in a supercell of 81 atoms whose images lie 9.8 Å apart. There, at one mean-value k-point, away from Γ, VASP relaxed seven defect structures with PBEsol, and then, with r²SCAN+rVV10, the best at each charge that the defect held. A relaxation stops, often at its first step in the second functional, once it is predicted to gain under 4 meV more in the first or 8 meV in the second, and that gain is counted. One that runs out of steps may have up to 50 meV left. The size correction (after Kumagai and Oba) uses a static permittivity of 5.3 to 13.9 by axis.", "Only the nearest neighbours are listed, so longer bonds may be left out.", "The remaining notes are on the crystal's structure and ground state.", "With spin–orbit coupling a gap in r²SCAN+rVV10 is usually too narrow, so it needn't be nearer the real one than the gap without."], "caution": "Some of these results are doubtful; see the notes after them.", "structure": {"cell": {"a": 3.253, "c": 20.001}, "sites": [["W", "1a", 0, 0, 0], ["W", "2h", "1/3", "2/3", 0.3197], ["Se", "2g", 0, 0, 0.2356], ["Se", "2g", 0, 0, 0.4038], ["S", "2h", "1/3", "2/3", 0.0768]], "relaxed_in": "r²SCAN+rVV10", "starting_structure": "a calculated one from the Alexandria database"}, "values": {"host_band_gap_eV": 1.07, "stable_charges": [0, -1], "transition_levels": [{"charges": "0/-1", "above_valence_band_eV": null, "below_conduction_band_eV": null}]}, "ground_state": {"method": "r²SCAN+rVV10", "program": "our DFT code", "energy_above_hull_meV_per_atom": 21, "magnetic_order": "none"}, "notes_on_the_results": {"notes": ["The perfect crystal gains by a distortion that a defect or a carrier set off in another calculation, so it is probably unstable at 0 K, and these numbers are for the undistorted form.", "VASP then ran HSE06 on two of the defect's structures and on the perfect cell, with the atoms held. Those are the states that were stable in r²SCAN or might become so, and the hybrid hasn't tested any other charge. The valence-band top is the perfect cell's highest level, moved by r²SCAN's step from its k-point to the true top, and the gap of 1.1 eV is HSE06's by our DFT code. These values leave out spin–orbit coupling, which narrows the ground state's gap by 0.14 eV.", "A carrier is widely spread in the hybrid. In so small a cell its exchange with itself and the size correction then make its level too deep, so that isn't settled. In our tests such acceptors came out 0.15 to 0.35 eV deeper than measured.", "As the Fermi level rises through the gap, the defect's charge goes from 0 to −1. (0/−1) isn't settled, and came out 0.45 eV above the valence-band top and 0.62 eV below the conduction-band bottom. No positive state was found to be stable in the gap.", "Counting from the valence-band top, the study from r²SCAN+rVV10's energies, in the same gap, has (0/−1) at 0.22 eV.", "At a charge of −1, it has 3 W at 2.05 Å, where S had 3 W at 2.43 Å, and lies 0.5 Å off the site. At a charge of 0, with one unpaired electron and 56% of the atoms' spin on three W and one N, it has 3 W at 2.04 Å, where S had 3 W at 2.43 Å, and lies 0.5 Å off the site.", "At a charge of 0 a carrier has a wide orbital, which in so small a cell gains up to 0.08 eV too much by exchange with itself, so it may be bound that much less.", "The remaining notes are on the crystal's structure and ground state.", "At its size, the gap in r²SCAN+rVV10 is typically 20 to 40% too narrow, by our tests, and can be under half the real one."], "on_the_method": {"known_error": "Only two deep acceptors' levels were checked, which were 0.06 and 0.13 eV deeper than measured."}}, "run_times": {"this_property": ["Our DFT code, r²SCAN single point, 2 runs (9 atoms): 12 s (98 k-points) and 19 s (288 k-points) on 4 vCPUs (AMD EPYC).", "Our DFT code, r²SCAN single point with band energies, 3 runs (9 atoms, 200 k-points): from 18 s (bands at 6 k-points) to 24 s (bands at 79 k-points) on 4 vCPUs (AMD EPYC), summing to 65 s.", "Our DFT code, HSE06 single point with band energies (9 atoms, 128 k-points, bands at 3 k-points): 1.8 min on 16 vCPUs (Intel Xeon).", "Our DFT code, HSE06 single point (9 atoms, 128 k-points): 55 s on 16 vCPUs (Intel Xeon).", "Our DFT code, r²SCAN single point with band energies (9 atoms, 162 k-points, bands at 4 k-points): 13 s on 4 vCPUs (Intel Xeon).", "Our DFT code, r²SCAN DFPT Γ-point phonons, permittivity and Born charges with their ground state (9 atoms, 200 k-points, further k-points of its own for the field's response): 65 s on 16 vCPUs (Intel Xeon).", "pydefect, finite-size charge corrections, 12 runs: 2 to 7 s each on 4 vCPUs, summing to 41 s.", "Its runs, timed or not, include those on the perfect crystal, and the semilocal search for the defect's structures."]}}